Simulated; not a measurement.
{"formula": "ZrAg2Zn9", "space_group": "R-3m", "property": "optical response and colour of a metal", "method": {"name": "r²SCAN", "program": "dft", "known_error": "In our tests on 21 metals, its reflectance near 633 nm missed the measured one by 4 percentage points in the median, but by 19 to 28 in copper, TiN and AuAl₂, and in an earlier test by 38 in VN."}, "notes": ["The spectrum is that of independent particles, without local fields or spin–orbit coupling. The free electrons' damping isn't calculated, but taken as 0.1 eV. The transitions between bands are smeared by 0.1 eV, and their lifetimes, which would smooth peaks and dips, are left out.", "A reflectance is a flat surface's at normal incidence, and the colour is that of its mirror reflection in daylight. They and ε are means over polarisations. The film is free-standing and has that mean ε, and the sunlight is AM1.5G. The sphere is far smaller than the wavelength, and a value for a range is a mean over photon energy. The dip is the lowest clear local minimum from 390 to 750 nm, and its place is only rough.", "The lowest plasmon is taken as the first energy at which ε₁ rises through zero with an ε₂ under 2, or under 5 if that zero is sharp. The strongest peak of energy loss can lie far higher. Over 8 eV ε₁ often grazes zero, so the plasmon can be many eV wide, and another zero could have counted. Its energy hasn't been tested against measurement."], "structure": {"cell": {"a": 5.096, "c": 24.375}, "sites": [["Zr", "3a", 0, 0, 0], ["Ag", "6c", 0, 0, 0.1391], ["Zn", "3b", 0, 0, 0.5], ["Zn", "6c", 0, 0, 0.3334], ["Zn", "18h", 0.1644, 0.8356, 0.2486]], "relaxed_in": "r²SCAN", "starting_structure": "a calculated one from the Alexandria database"}, "values": {"unscreened_plasma_energy_of_free_electrons_eV": 2.96, "least_unscreened_plasma_energy_over_polarisations_eV": 2.78, "polarisation_of_plasmon_and_onset": "none, as they are those of the mean ε", "lowest_plasmon_eV": 12.18, "interband_onset_eV": null, "reflectance_percent": {"450 nm": 58, "550 nm": 54, "633 nm": 58, "650 nm": 58}, "permittivity_at_633_nm": {"ε1": 2.1, "ε2": 27}, "dip_in_reflectance": {"wavelength_nm": 520, "reflectance_percent": 54}, "interband_ε2": {"0.5 eV": 70, "0.75 eV": 37, "1 eV": 33, "1.25 eV": 36, "1.5 eV": 34, "2 eV": 27, "3 eV": 27, "5 eV": 5.4}, "colour_CIELAB": {"L*": 79, "a*": 4, "b*": -2, "C*": 4}, "sunlight_absorbed_by_an_opaque_piece_percent": 40, "daylight_through_a_10_nm_film_percent": 18, "width_of_hyperbolic_range_eV": 0.0, "absorption_of_a_small_sphere_in_water_um2_per_um3": {"400 to 700 nm": 9.8, "700 to 1350 nm": 4.0}, "mean_interband_ε2_from_800_to_2500_nm": 39}, "ground_state": {"method": "r²SCAN", "program": "dft", "energy_above_hull_meV_per_atom": 63, "magnetic_order": "none"}, "notes_on_the_results": {"notes": ["The free electrons' plasma energy is 2.96 eV (3.0 across c and 2.8 along c). The mean ε₁ first rises through zero at 0.83 eV, but with an ε₂ of 36 that is too damped to count as a plasmon. The lowest zero that is sharp, or has little loss, is the plasmon at 12.18 eV.", "The mean ε₂ of the transitions between bands is already over 1 at 0.3 eV, the lowest energy that is looked at, so no onset is given. A clear window, in which it stays under 1 just above the plasmon, is looked for only where the plasmon lies under 5 eV.", "At 633 nm, by axis, ε is 5.0 + 30i across c and −3.7 + 21i along c.", "The absorption of a small sphere of it in water has no strong, clear peak between 0.5 and 5 eV, but rises to 69 μm² per μm³ by 5 eV. The sphere's plasmon needs ε₁ near −3.5 and a small ε₂.", "From 1.47 eV to 2.15 eV, ε₁ is negative for one polarisation and positive for another, and that is the widest of several such stretches. But to count as hyperbolic it has to be larger in size than ε₂ in both, and no such range is 0.05 eV wide. Within that stretch it comes nearest at 1.65 eV, where ε is 9.0 + 29i across c and −12 + 38i along c."]}, "run_times": {"this_property": ["r²SCAN single point with independent-particle optics (12 atoms, 392 k-points, 141 bands, k·p interpolation between the k-points): 3.3 min on 4 vCPUs (Intel Xeon)."]}}